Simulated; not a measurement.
{"formula": "Ba8Au2O", "space_group": "C2/m", "property": "magnetic ground state among collinear orders", "method": {"name": "r²SCAN+rVV10", "program": "dft", "known_error": "On metals with no moment on V to Ni or in an f shell in our tests, it told rightly whether a magnet has a net moment or is an antiferromagnet in 4 of 7, gave moments to 7 of 18 that have no magnetic order, and made weak magnets' moments several times too large. Its competing phases and elements may have used any of our builds. Put on one zero, their energies agreed within 0.13 meV per atom in nine of ten, but about one magnetic run in fifty ended in another state."}, "notes": ["The moments are spins alone, and a site's is that within a sphere whose radius is about 0.4 of its atom's shortest bond.", "A label such as Ba1 counts that element's sites, in the structure's order.", "The values with spin–orbit coupling rest on a further run, with no atom moved and the spins started along c. All the others leave it out.", "r²SCAN+rVV10 can give a metal moments that are too large, or that the real one lacks, and can choose the wrong order."], "caution": "Some of these results are doubtful; see the notes after them.", "values": {"magnetic_order": "ferromagnetic", "kind_of_order_is_decided_in_this_method": false, "net_moment_μB_per_formula_unit": 1.8, "magnetisation_T": 0.043, "site_moments_μB": {"Ba1": 0.06, "Ba2": 0.05}, "spin_polarisation_at_fermi_level_percent": -13, "with_spin_orbit": {"net_spin_moment_μB_per_formula_unit": 1.49}, "without_it_on_the_same_k_points": {"net_spin_moment_μB_per_formula_unit": 1.51}, "list_of_orders": [{"order": "parallel spins", "energy_meV_per_magnetic_atom": -4.9}, {"order": "no moments", "energy_meV_per_magnetic_atom": 55}]}, "structure": {"cell": {"a": 15.217, "b": 7.906, "c": 8.125, "beta": 91.02}, "sites": [["Ba", "4i", 0.1963, 0, 0.9114], ["Ba", "4i", 0.2998, 0, 0.408], ["Ba", "8j", 0.0301, 0.2325, 0.2323], ["Au", "4i", 0.1063, 0, 0.5468], ["O", "2a", 0, 0, 0]], "relaxed_in": "r²SCAN+rVV10", "starting_structure": "a calculated one from the Alexandria database"}, "ground_state": {"method": "r²SCAN+rVV10", "program": "dft", "energy_above_hull_meV_per_atom": 65}, "notes_on_the_results": {"notes": ["By their coarse meshes of k-points, the list's energies can be several meV off.", "The polarisation is averaged over about 0.1 eV, and is negative since it favours the minority spin.", "The magnetic order is undecided, since a rougher run with opposed spins, which are slight within the atomic spheres, ended near or below parallel spins and wasn't followed up. The values are for the lowest of the other states.", "No state is clearly lower than this one, of those found from seven collinear starts. The list's distances and energies, per magnetic atom, are from rougher runs with fewer k-points, on the structure relaxed from parallel spins. With the two compared states relaxed and with the full k-points, the best other state lies 48 meV per magnetic atom higher. Most of the moment lies outside the spheres of the atoms that count as magnetic, so these energies aren't couplings between those atoms' spins. One rougher run, whose opposed spins are slight within the atomic spheres, ended 1.5 meV per magnetic atom above parallel spins, and isn't counted among the other states. So parallel spins may lead by less or not at all. The atoms that count as magnetic here are half of the Ba."]}}